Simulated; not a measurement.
{"formula": "SrPa2PuO8", "space_group": "I-4m2", "property": "band gap", "method": {"name": "HSE06, without phonons or spin–orbit coupling", "program": "dft", "known_error": "We have no test on such magnets, and in our tests on four magnetic dioxides of actinides HSE06 missed the measured gap by 0.3 eV on average."}, "notes": ["The least direct gap is taken within one spin.", "Spin–orbit coupling, which is left out, splits a partly filled f shell, and may change this gap markedly.", "Coordinates of k are in the reciprocal axes of the conventional cell.", "The remaining notes are on the crystal's structure and ground state.", "Few compounds of Pa have been made, so a missing competing phase is likelier than usual.", "A partly filled 5f shell has several states in r²SCAN, and a calculation can end in one that is up to 0.1 eV per atom above the lowest, with another gap and another ranking of the magnetic orders.", "r²SCAN puts the filled 5f levels of plutonium too high and the empty ones too low, so the real gap may be much wider than r²SCAN's, as it was by 1.5 to 2 eV in our tests of three dioxides.", "r²SCAN can choose the wrong magnetic order, or give one to a crystal that really has none."], "caution": "The crystal's structure or ground state is in some doubt; see the notes after the results.", "structure": {"cell": {"a": 5.46, "c": 10.803}, "sites": [["Sr", "2a", 0, 0, 0], ["Pa", "2b", 0, 0, 0.5], ["Pa", "2c", 0, 0.5, 0.25], ["Pu", "2d", 0, 0.5, 0.75], ["O", "16j", 0.2326, 0.2399, 0.3703]], "relaxed_in": "r²SCAN", "starting_structure": "a calculated one from the Alexandria database"}, "values": {"band_gap_eV": 2.77, "gap_type": "indirect", "valence_top_at": "zone-boundary point k = (0.5, 0, 0.5)", "conduction_bottom_at": "Γ", "least_direct_gap_eV": 2.89, "least_direct_gap_at": "zone-boundary point k = (0.5, 0, 0.5)", "band_gap_with_spin_orbit_eV": null}, "ground_state": {"method": "r²SCAN", "program": "dft", "energy_above_hull_meV_per_atom": 33, "band_gap_eV": 1.13, "band_gap_with_spin_orbit_eV": 1.07, "magnetic_order": "ferromagnetic", "kind_of_order_is_decided_in_this_method": false}, "notes_on_the_results": {"notes": ["Both edges belong to the majority spin.", "HSE06 with spin–orbit coupling isn't set up here for magnets. The change that the coupling makes in r²SCAN would leave a gap of 2.71 eV, but what it does to this partly filled shell there needn't hold in HSE06.", "The remaining notes are on the crystal's structure and ground state.", "The ground state's moments on plutonium are the spins alone, without the orbital moments that spin–orbit coupling brings. The real moments on plutonium, and their order, may be quite different, or they may vanish.", "A distortion to a lower symmetry strains the crystal by up to 0.3%, which is averaged out in the structure that is given."]}, "run_times": {"this_property": ["HSE06 single point with band energies, 2 runs (12 atoms, 50 k-points, bands at 6 k-points, spin-polarised): 5.8 to 11 min each on 16 vCPUs (Intel Xeon).", "PBEsol+U single point, 2 runs (12 atoms, 16 k-points, spin-polarised): 16 to 27 s each on 4 vCPUs (Intel Xeon).", "PBEsol+U search for the lowest filling of the orbitals (12 atoms, 16 k-points, spin-polarised, light settings): 76 s on 4 vCPUs (Intel Xeon).", "Together these used 4.7 vCPU-hours."]}}